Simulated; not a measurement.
{"formula": "SrCaAs2O7", "space_group": "P-1", "property": "band gap under pressure", "method": {"name": "r²SCAN, from cells of slightly less and more volume with the shape and atoms relaxed, at 0 K", "program": "dft", "known_error": "In our tests of r²SCAN on nine mostly stiff crystals without moments, the gap's dE/d ln V was on average 1.0 eV from the measured one and its dE/dP 7 meV per GPa, though a soft crystal's error per GPa can be many times that."}, "notes": ["The remaining notes are on the crystal's structure and ground state.", "The gap in r²SCAN is typically 20 to 30% too narrow, by our tests."], "values": {"gap_slope_with_pressure_meV_per_GPa": 45.3, "gap_slope_with_log_volume_eV": -2.94, "least_direct_gap_slope_with_log_volume_eV": -2.89, "hydrostatic_bulk_modulus_GPa": 64.9}, "structure": {"cell": {"a": 5.889, "b": 7.173, "c": 7.551, "alpha": 101.58, "beta": 90.12, "gamma": 98.6}, "sites": [["Sr", "2i", 0.1839, 0.2727, 0.4383], ["Ca", "2i", 0.186, 0.1734, 0.9], ["As", "2i", 0.2939, 0.6725, 0.8793], ["As", "2i", 0.3156, 0.7773, 0.3204], ["O", "2i", 0.0965, 0.82, 0.8732], ["O", "2i", 0.1081, 0.9141, 0.3217], ["O", "2i", 0.212, 0.4489, 0.7672], ["O", "2i", 0.2567, 0.6302, 0.4643], ["O", "2i", 0.292, 0.6241, 0.1018], ["O", "2i", 0.4147, 0.1096, 0.6584], ["O", "2i", 0.4385, 0.2263, 0.1494]], "relaxed_in": "r²SCAN", "starting_structure": "a guess, made by putting other elements into another crystal's structure, and relaxing or resizing it with learned potentials"}, "ground_state": {"method": "r²SCAN", "program": "dft", "energy_above_hull_meV_per_atom": 0, "band_gap_eV": 4.49, "magnetic_order": "none"}, "notes_on_the_results": {"notes": ["With 2% less and more volume (steps of 0.02 in ln V), and the shape and atoms relaxed, the pressure changes by +1.35 and −1.24 GPa, which is a bulk modulus of 64.9 GPa. Each 1% of volume changes a by 0.31%, b by 0.32% and c by 0.35%, and the angles too.", "The r²SCAN gap changes by +58 meV when squeezed and by −59 meV when stretched, so dE/d ln V is −2.94 eV and dE/dP is 45.3 meV per GPa.", "The least direct gap changes by +57 meV when squeezed and by −58 meV when stretched, so its dE/d ln V is −2.89 eV and its dE/dP is 44.5 meV per GPa."]}, "run_times": {"this_property": ["r²SCAN relaxation in a fixed cell, 11 runs (22 atoms, 144 k-points): from 20 s (1 step) to 63 s (8 steps) on 16 vCPUs (AMD EPYC), summing to 8.4 min.", "r²SCAN single point with band energies, 3 runs (22 atoms, 36 k-points): from 9 s (bands at 38 k-points) to 15 s (bands at 69 k-points) on 16 vCPUs (AMD EPYC), summing to 36 s.", "Together these used 2.4 vCPU-hours."]}}